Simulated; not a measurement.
{"formula": "AgPb2NpO8", "space_group": "C2/m", "property": "magnetic ground state among collinear orders", "method": {"name": "r²SCAN", "program": "dft", "known_error": "On compounds of Ce, Yb and the actinides in our tests, it told rightly whether a magnet has a net moment or is an antiferromagnet in 29 of 41, and gave moments to 30 of 43 that have no magnetic order."}, "notes": ["The moments are spins alone, and a site's is that within a sphere whose radius is about 0.4 of its atom's shortest bond.", "A label such as O4 counts that element's sites, in the structure's order.", "The values with spin–orbit coupling rest on a further run, with no atom moved and the spins started along c. All the others leave it out. A small change in an actinide's spin doesn't show that the coupling matters little.", "A partly filled 5f shell has several states in r²SCAN, and a calculation can end in one that is up to 0.1 eV per atom above the lowest, with another gap and another ranking of the magnetic orders.", "The moments on neptunium are the spins alone, without the orbital moment, which opposes the spin and is usually as large or larger. The real moments on neptunium, and their order, may be quite different, or they may vanish.", "r²SCAN puts the filled 5f levels of neptunium too high and the empty ones too low, which can close a gap.", "Without a U, r²SCAN can turn an insulating oxide or halide with moments into a metal.", "r²SCAN can give a metal moments that are too large, or that the real one lacks, and can choose the wrong order."], "caution": "Some of these results are doubtful; see the notes after them.", "structure": {"cell": {"a": 7.282, "b": 7.084, "c": 6.715, "beta": 95.1}, "sites": [["Ag", "2a", 0, 0, 0], ["Pb", "4i", 0.4761, 0, 0.2439], ["Np", "2c", 0, 0, 0.5], ["O", "4g", 0, 0.3024, 0], ["O", "4h", 0, 0.3074, 0.5], ["O", "4i", 0.177, 0, 0.2582], ["O", "4i", 0.2045, 0, 0.692]], "relaxed_in": "r²SCAN", "starting_structure": "a calculated one from the Alexandria database"}, "values": {"magnetic_order": "antiferromagnetic", "kind_of_order_is_decided_in_this_method": false, "net_moment_μB_per_formula_unit": 0.0, "site_moments_μB": {"Ag": [0.14, -0.14], "Np": [0.92, -0.92], "O4": [0.03, -0.03]}, "with_spin_orbit": {"sizes_of_spin_moments_μB": {"Ag": 0.19, "Np": 0.85}}, "without_it_on_the_same_k_points": {"sizes_of_spin_moments_μB": {"Ag": 0.19, "Np": 0.93}}, "list_of_orders": [{"order": "the ground state's order (spins opposed in half of the Np–Np pairs at 5.08 Å and none at 6.72 Å)", "energy_meV_per_magnetic_atom": -1.5}, {"order": "spins opposed in half of the Np–Np pairs at 5.08 Å and all at 6.72 Å", "energy_meV_per_magnetic_atom": -0.4}, {"order": "parallel spins", "energy_meV_per_magnetic_atom": 0}, {"order": "spins opposed in all of the Np–Np pairs at 5.08 Å and none at 6.72 Å", "energy_meV_per_magnetic_atom": 0.3}]}, "ground_state": {"method": "r²SCAN", "program": "dft", "energy_above_hull_meV_per_atom": 58}, "notes_on_the_results": {"notes": ["By their coarse meshes of k-points, the list's energies can be several meV off.", "The magnetic order is undecided, since the lowest states are too close to rank with confidence. One of them has a net moment of 1.1 μB per formula unit, and the values are for another. Spins are opposed in half of the Np–Np pairs at 5.08 Å and in none at 6.72 Å. The spins form alternating (110) layers, 5.1 Å apart.", "This is the lowest state found from seven collinear starts. The list's distances and energies, per Np, are from rougher runs with fewer k-points, on the structure relaxed from parallel spins. With the two compared states relaxed and with the full k-points, this state lies 1.6 meV per Np below parallel spins. The list leaves out further states, from +0.4 up."]}}